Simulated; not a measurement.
{"formula": "Cs4Tl3AgBr8", "space_group": "R-3m", "property": "Bader charges", "method": {"name": "r²SCAN+rVV10, with Bader's analysis of the density", "program": "our DFT code", "known_error": "In our tests on over 100 crystals, our DFT code's and VASP's mean charges of an element differed by 0.01 e in the median, and by about 0.3 e at most, in perchlorates, where our DFT code's match a calculation with all the electrons."}, "notes": ["A Bader charge is not an oxidation state: in a salt it's usually smaller, and in an alloy it also counts how the atoms share the space.", "Our own script averages the atoms' charges, and gives any maximum of the density on a bond between two like atoms of a non-metal or metalloid to those atoms.", "The values leave out spin–orbit coupling.", "The remaining notes are on the crystal's structure and ground state.", "r²SCAN+rVV10 puts Cu's and Ag's filled d levels too high, so such a compound's gap is typically 1 to 2 eV too narrow, and can close.", "With spin–orbit coupling a gap in r²SCAN+rVV10 is usually too narrow, so it needn't be nearer the real one than the gap without."], "structure": {"cell": {"a": 9.63, "c": 23.287}, "sites": [["Cs", "3a", 0, 0, 0], ["Cs", "9e", 0.5, 0, 0], ["Tl", "9d", 0.5, 0, 0.5], ["Ag", "3b", 0, 0, 0.5], ["Br", "6c", 0, 0, 0.2415], ["Br", "18h", 0.1543, 0.8457, 0.5693]], "relaxed_in": "r²SCAN+rVV10", "starting_structure": "a calculated one from the Alexandria database"}, "values": {"mean_charges_e": {"Cs": 0.83, "Tl": 0.66, "Ag": 0.56, "Br": -0.73}, "mean_basin_volumes_Å3": {"Cs": 39.9, "Tl": 33.4, "Ag": 23.4, "Br": 41.5}}, "ground_state": {"method": "r²SCAN+rVV10", "program": "our DFT code", "energy_above_hull_meV_per_atom": 79, "magnetic_order": "none"}, "notes_on_the_results": {"notes": ["The remaining notes are on the crystal's structure and ground state.", "The crystal's relaxation began in space group C2/m with 16 atoms in the primitive cell, and ended within 0.03 Å of the higher symmetry of space group R-3m."]}, "run_times": {"this_property": ["Our DFT code, r²SCAN+rVV10 single point with Bader charges (16 atoms, 4×4×4 k-mesh): 20 s on 16 vCPUs (Intel Xeon)."]}}